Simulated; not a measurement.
{"formula": "TiSi", "space_group": "Pnma", "property": "relaxed structure and ground state", "method": {"name": "r²SCANh", "program": "dft", "in_general": "The crystal is relaxed with density functional theory in a plane-wave PAW code, using r²SCANh, a hybrid of r²SCAN with a tenth of exact exchange, with spin. DFT starts from a learned potential's guess (PET-MAD or PET-OMat) where that lies near the starting structure, and from the starting structure too where the guess goes far. A few collinear magnetic orders are tried wherever a moment survives, and the relaxation keeps the starting symmetry unless such an order lowers it. All this is at 0 K, for perfectly ordered crystals, without zero-point energy, spin–orbit coupling, a Hubbard U or long-range dispersion forces. Here r²SCAN relaxes each crystal first and searches its magnetic orders. r²SCANh then relaxes it again on a coarser k-mesh, and its energy is corrected to the usual mesh by the change that r²SCAN shows between the two. That leaves an error of about 2 meV per atom in an insulator, and up to 20 in a metal. Where both functionals give a crystal no moments and a gap of over 0.15 eV, and r²SCAN shows that the coarser mesh displaces its structure, that is corrected in the same way."}, "notes": ["r²SCANh began from r²SCAN's result, and ran on a coarser k-mesh. Its energy is corrected to the usual mesh by the change that r²SCAN shows between the two, which in a metal leaves it uncertain by 5 to 20 meV per atom."], "caution": "Some of these results are doubtful; see the notes after them.", "values": {"volume_Å3_per_atom": 14.6, "density_g_per_cm3": 4.32, "formation_energy_eV_per_atom": -0.809, "band_gap_eV": 0.0, "magnetic_order": "none"}, "structure": {"cell": {"a": 6.479, "b": 3.626, "c": 4.971}, "sites": [["Ti", "4c", 0.1768, 0.25, 0.1293], ["Si", "4c", 0.0434, 0.25, 0.6456]], "relaxed_in": "r²SCANh", "starting_structure": "a calculated one from the Materials Project", "before_relaxation": {"space_group": "Pnma", "cell": {"a": 6.512, "b": 3.632, "c": 4.993}, "sites": [["Ti", "4c", 0.1757, 0.25, 0.1282], ["Si", "4c", 0.0439, 0.25, 0.6446]]}}, "notes_on_the_results": {"notes": ["Relaxed TiSi: space group Pnma, 8 atoms in the primitive cell, 14.60 Å³ per atom, 4.32 g/cm³", "Neighbours: Ti has 7 Si (5 at 2.56, 1 at 2.71 and 1 at 2.74 Å) and 8 Ti (2 at 3.19, 4 at 3.22 and 2 at 3.45 Å). Si has 2 Si at 2.39 Å and 7 Ti (5 at 2.56, 1 at 2.71 and 1 at 2.74 Å).", "Formation energy: −0.809 eV per atom, from ω-Ti (space group P6/mmm, ferrimagnetic in the lowest state that our search found in r²SCANh, unlike the real metal; r²SCANh puts this form 41 meV per atom lower than hcp Ti) and Si (space group Fd-3m).", "Magnetism: no moments. No lower state with moments came from a search in r²SCAN, or from a start with high spins in r²SCANh.", "A second start, with a U on the open shells, didn't converge in at least one of the states that were compared. So a lower state may have been missed, which can lie 0.2 eV per atom below this one.", "r²SCAN had relaxed the crystal to 14.74 Å³ per atom.", "Band gap (r²SCANh): none, so it is a metal."]}, "run_times": {"this_calculation": ["r²SCAN single point, 7 runs (8 atoms): from 4 s (108 k-points) to 12 s (700 k-points) on 4 vCPUs, summing to 64 s.", "r²SCAN relaxation, 2 runs (8 atoms): 14 s (320 k-points, 6 steps) and 27 s (700 k-points, 4 steps) on 4 vCPUs (Intel Xeon 6975P-C).", "r²SCANh single point, 2 runs (8 atoms, 108 k-points): 44 s and 82 s (spin-polarised) on 16 vCPUs.", "r²SCANh single point, with its SCF unconverged, 2 runs (8 atoms, 108 k-points, spin-polarised): 88 s to 2.7 min each on 16 vCPUs (Intel Xeon).", "r²SCANh relaxation (8 atoms, 108 k-points, 4 steps): 52 s on 16 vCPUs (AMD EPYC 9R05).", "Together these used 2.0 vCPU-hours."]}}